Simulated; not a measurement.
{"what": "Modifying a surface, as before an etch: added HF, on AlN(10-10), with one F on each top Al and one H on each top N", "coverage": "4 HF molecules in the cell, which is 4.3 per nm², or 2/3 for each (1×1) cell of the unreconstructed face", "series": "The coverage changes, through 1, 2, 4, 6 and 8 in the cell.", "method": "Plane-wave PAW DFT in our DFT code, with a smooth cutoff centred on 570 eV, a Γ-centred 2×2 mesh, a dipole correction, and Gaussian smearing of 0.02 eV, extrapolated to zero. Slabs and gases were relaxed in r²SCAN+rVV10. RPBE, rev-vdW-DF2 and HSE06 are single points on the r²SCAN+rVV10 structures and lattice, and of those only rev-vdW-DF2 has dispersion. The cell keeps the untreated lattice, so a modified layer can be strained. Energies have no zero-point, thermal or spin–orbit terms, and none is a barrier. Each slab's energy had a search for lower electronic states, spin-polarised ones included (a lighter one in HSE06). Each gas is the lowest of a few shapes, in each functional's own lowest spin, which needn't be the measured ground state.", "starting_surface": "Al₄₈F₁₂H₁₂N₄₈, over 92.6 Å². The slab was cut from the bulk crystal, with 4 bilayers and the same ending on its back. That and the lowest 2 bilayers are held. The best arrangements from annealing with the learned potential PET-MAD-S were at most 0.01 eV lower in DFT.", "search": "Basin hopping with short anneals, on the learned potentials PET-MAD-XS and PET-MAD-S (1.6), which have no spin, tried 8,261 structures, with the added atoms on the surface, in its bonds and beneath it. From the lowest, 200 more were tried on another learned potential. The lowest structures on like materials and at a neighbouring coverage (after a further search) were also tried here, first on a learned potential. The structure shown was missed by this coverage's own search, and made from the lowest on a material with other elements of the same groups. The surface's own atoms could move, but none was added or lost. A structure didn't count if a molecule had come off (but for a hydride that hydrogen bonds hold), if two like added atoms had bonded, if one lay among the held atoms, or if it stood over 6 Å above the starting top. DFT calculated 21 of them and relaxed 18, with PET-MAD-S choosing the optimiser's steps. The lowest in this cell needn't be the real surface's form, nor one that it can reach.", "known_errors": "This surface's values haven't been checked against measurements. On elemental metals, r²SCAN+rVV10 overbound 14 measured adatoms by a mean 12% of their bonds (0.41 eV), and RPBE erred by 5%. Against nine measured enthalpies of reactions among main-group gases, the bare electronic energies were off by a mean 2% (0.16 eV) in r²SCAN+rVV10, 8% in RPBE, 5% in rev-vdW-DF2 and 2% in HSE06. Against four of tungsten's fluorides, which also lack spin–orbit coupling, r²SCAN+rVV10 overbound by a mean 7% (0.9 eV). Removal energies haven't been checked against measurements, and aren't etch rates. They can jump by several eV between coverages, with how well the hole heals. Of about 1,600 whose remaining atoms another calculation also reached, a fifth were over 10% lower with the rest in its lowest known form. RPBE's removal energies can be far below the others'. In one test each on Si, TiN and HfO₂, relaxing the slabs in RPBE at its own volume raised them by 1, 5 and 19% (up to 0.65 eV), which closed under a fifth of that difference. A second search, twice as hard and from another seed, ended over 0.05 eV a cell above or below the first in 3 of 78 plain overlayers, and in 33 of 76 rebuilt layers. Those 33 differed by a median 3% of the mean reaction energy (0.04 eV), and four by over 10%. On the same structures and one k-point, VASP differed from our DFT code by a mean 0.7% in both 173 reaction energies (0.01 eV) and 100 removal energies (0.03 eV). Lower structures can still have been missed. A rebuilt layer's shift of levels depends on the structure that its search ended in, which all the methods share. In 76 such layers a second search moved it by a mean 22% (0.24 eV) in r²SCAN+rVV10, and by up to 2 eV, with a change of sign. It moved 78 plain overlayers' shifts by a mean 4%, and seven of those by 0.05 to 0.5 eV.", "lowest_structure_in_r²SCAN+rVV10": "Back bonds broken in the cell: 5 (3 of them to the starting surface's bridging OH, NHₓ or F). Added atoms that lie beneath a neighbour, other than H on N, O or a halogen: 0. Atoms other than H, N, O, S and halogens that lie over 1.2 Å from the starting places that they best match: 1 Al (up to 2.9 Å; 1 lifted by over 1.5 Å, and at most 1.8). Still whole: 0 of the 4 HF. New bonds among the surface's own atoms: 1 Al–N. Formed, and still on the surface: 1 NH₄⁺.", "reaction_energies_eV (negative is downhill)": [{"reaction": "HF(g) → HF(surface, split or whole)", "mean_from_the_starting_surface": {"r²SCAN+rVV10": -1.31, "RPBE": -0.83, "rev-vdW-DF2": -1.16, "HSE06": -1.05}, "methods_on_its_sign": "they agree", "mean_from_2_to_4_in_the_cell": {"r²SCAN+rVV10": -1.5, "RPBE": -1.06, "rev-vdW-DF2": -1.35, "HSE06": -1.26}}], "taking_off_an_atom": {"about": "The energy to take one atom of the surface into the gas, alone or with ligands from within 5 Å. PET-MAD-S ranked up to 12 unlike atoms that have enough within that reach, mostly with only their own and the nearest others, and DFT relaxed what the easiest of those left behind. That had no further search, so each value is an upper bound on its reaction's energy in this cell. A lone atom was taken from a modified site. Bonds and moves are net changes, since a like atom can drop into the hole. Only these products were tried.", "from_this_surface": [{"leaves_as": "AlF₃(g)", "its_unpaired_electrons_in_r²SCAN+rVV10": 0, "energy_eV": {"r²SCAN+rVV10": 2.52, "RPBE": 1.14, "rev-vdW-DF2": 2.12, "HSE06": 1.86}, "methods_on_the_sign": "they agree", "bonds_cut": {"Al–N": 1}, "its_ligands": "It had 3 of its 3 ligands already.", "atoms_tried": 1, "largest_move_of_the_rest_Å": 4.14}, {"leaves_as": "NH₃(g)", "its_unpaired_electrons_in_r²SCAN+rVV10": 0, "energy_eV": {"r²SCAN+rVV10": 2.3, "RPBE": 1.86, "rev-vdW-DF2": 2.21, "HSE06": 2.13}, "methods_on_the_sign": "they agree", "bonds_cut": {"N–H": 1}, "net_bonds_gained_by_the_rest": {"F–H": 1}, "its_ligands": "It had 3 of its 3 ligands already.", "atoms_tried": 5, "largest_move_of_the_rest_Å": 1.28}]}, "the_modified_layer": {"about": "All in r²SCAN+rVV10, as means over each group. For the surface's own atoms, two numbers are the values before and after the modification. Bonds are judged by distance. A back bond joins two of the starting surface's atoms, other than H and terminal groups, and counts as broken once it's 25% longer or another atom has gone into it. ICOHP (more negative for a stronger covalent bond, and not a bond energy) and the bond order ICOBI come from our DFT code's own, still provisional projection, and compare only between bonds of the same elements. Bader's charges are left out where their basins are in doubt. Löwdin's depend on the projection, and show only trends.", "added_atoms": [{"atoms": "2 F, bonded to 2 Al", "height_over_those_Å": 0.92, "Bader_charge_e": -0.92, "Löwdin_charge_e": -0.47, "F–Al": {"length_Å": 1.846, "range_Å": [1.81, 1.89], "ICOHP_eV": -4.85, "ICOBI": 0.36}}, {"atoms": "2 F, bonded to 1 Al", "height_over_those_Å": 0.86, "Bader_charge_e": -0.88, "Löwdin_charge_e": -0.55, "F–Al": {"length_Å": 1.69, "ICOHP_eV": -7.03, "ICOBI": 0.56}}, {"atoms": "4 H, bonded to 1 N", "height_over_those_Å": 0.21, "Bader_charge_e": 0.47, "Löwdin_charge_e": 0.36, "H–N": {"length_Å": 1.027, "ICOHP_eV": -8.84, "ICOBI": 0.81}}], "lowest_and_highest_added_atom_over_the_starting_top_Å": [-1.86, 3.13], "mean_distance_to_the_nearest_like_added_atom_Å": {"F": 3.57, "H": 2.72}, "the_surface's_atoms": [{"atoms": "4 Al, bonded to 1 F of the added atoms", "rise_Å": 0.09, "Bader_charge_e": [2.52, 2.54], "change_of_Löwdin_charge_e": 0.05, "back_bonds_an_atom": {"before": 3.5, "kept": 3.0, "broken": 0.5}, "kept_back_bonds": {"to": "N", "length_Å": [1.886, 1.906], "ICOHP_eV": [-5.53, -5.39], "ICOBI": [0.592, 0.578]}}, {"atoms": "1 lifted Al, bonded to 2 F of the added atoms", "rise_Å": 1.75, "Bader_charge_e": [2.53, 2.59], "change_of_Löwdin_charge_e": 0.22, "back_bonds_an_atom": {"before": 3.0, "kept": 0.0, "broken": 3.0, "new": {"N": 1.0}}}, {"atoms": "1 N, bonded to 1 H of the added atoms", "rise_Å": -0.03, "Bader_charge_e": [-2.5, -2.03], "change_of_Löwdin_charge_e": 0.11, "back_bonds_an_atom": {"before": 4.0, "kept": 3.0, "broken": 1.0}, "kept_back_bonds": {"to": "Al", "length_Å": [1.881, 1.922], "ICOHP_eV": [-5.67, -5.39], "ICOBI": [0.608, 0.564]}}, {"atoms": "1 lifted N, bonded to 3 H of the added atoms", "rise_Å": 3.74, "Bader_charge_e": [-2.09, -1.12], "change_of_Löwdin_charge_e": 0.43, "back_bonds_an_atom": {"before": 3.0, "kept": 0.0, "broken": 3.0}}], "broken_back_bonds_in_the_cell": 5, "held_by_hydrogen_bonds_alone": {"NH₄⁺": 1}}, "levels_eV": {"about": "The edges are the highest filled and lowest empty levels on the mesh, from the vacuum over the top face. The whole slab's are often states of its untreated back, so the upper half's take only levels with a third or more of their weight above about the starting slab's middle, and can jump by 1 eV or more as a level crosses that share. They are a thin slab's, which may be surface states, and aren't the bulk's ionisation energy or electron affinity.", "edges": {"r²SCAN+rVV10": {"before": {"whole_slab": [-8.54, -3.28], "upper_half": [-8.54, -3.28]}, "after": {"whole_slab": [-6.6, -1.37], "upper_half": [-6.6, -1.37]}}, "HSE06": {"before": {"whole_slab": [-9.17, -3.14], "upper_half": [-9.17, -3.14]}, "after": {"whole_slab": [-7.23, -1.23], "upper_half": [-7.23, -1.23]}}}, "rise_of_the_vacuum_level_over_the_held_atoms'_potential": {"r²SCAN+rVV10": -1.94, "RPBE": -1.91, "rev-vdW-DF2": -1.9, "HSE06": -1.94}}, "other_structures": {"others_that_r²SCAN+rVV10_relaxed_to_within_0.01_to_0.2_eV_a_cell": 0, "some_with_other_sites_or_bonds (which needn't be the next lowest)": [{"r²SCAN+rVV10_energy_above_this_one_eV_a_cell": 0.69, "added_atoms": "3 H bonded to 1 N; 2 F bonded to 1 Al; 1 F bonded to 1 H; 1 F bonded to 2 Al; 1 H bonded to 1 F. Broken bonds of the surface's own: 4."}, {"r²SCAN+rVV10_energy_above_this_one_eV_a_cell": 1.07, "added_atoms": "3 H bonded to 1 N; 2 F bonded to 2 Al; 1 F bonded to 1 Al; 1 F bonded to 1 Al, with at least one of those over 0.6 Å above it; 1 H bonded to 1 F. Broken bonds of the surface's own: 4."}, {"r²SCAN+rVV10_energy_above_this_one_eV_a_cell": 2.96, "added_atoms": "4 F bonded to 1 H; 4 H bonded to 1 F. Broken bonds of the surface's own: 0."}]}, "structure": {"about": "Relaxed in r²SCAN+rVV10, in Cartesian Å, and without its 72 deepest atoms.", "cell": [[10.556, 0.0, 0.0], [-4.685, 8.773, 0.0], [0.0, 0.0, 32.0]], "added": ["H 6.54 0.29 17.21", "H 6.03 1.42 16.03", "H 7.23 0.35 15.65", "F 3.36 1.26 15.30", "F 5.59 2.62 14.98", "F 9.20 2.52 13.92", "F 2.00 6.18 12.26", "H 2.20 3.69 12.22"], "others": ["N 6.38 0.46 16.23", "H 1.01 8.59 15.81", "Al 4.04 2.39 14.28", "F 5.99 5.39 14.12", "F 7.98 0.43 14.09", "F -1.84 6.73 14.09", "F 0.74 8.15 14.06", "F 3.37 3.91 14.05", "F 1.11 2.38 14.03", "H 1.54 0.48 13.43", "H 4.61 7.77 13.42", "H -0.88 4.96 13.42", "H 6.93 3.47 13.42", "Al 0.07 2.83 12.76", "Al 8.11 1.51 12.74", "N 4.34 1.69 12.54", "Al 5.74 5.83 12.54", "Al -2.11 7.27 12.53", "Al 5.25 0.04 12.52", "N -0.63 4.61 12.49", "N 1.67 0.13 12.47", "N 7.11 3.12 12.47", "N 4.78 7.46 12.47", "H 3.86 4.55 12.19", "N 6.91 0.26 11.65", "Al 2.71 1.48 11.65", "Al -2.33 4.38 11.63", "N 9.66 1.61 11.63", "Al 5.46 2.89 11.63", "Al -4.68 8.77 11.62", "N -3.20 6.05 11.61", "N -0.48 7.53 11.61", "Al 3.14 7.43 11.59", "N 1.70 3.06 11.59", "N 4.68 4.61 11.58", "Al 0.35 5.87 11.58", "Al 9.39 2.17 9.87", "Al 6.65 0.75 9.85", "N -2.06 3.86 9.85", "N 3.01 0.95 9.85", "N 3.40 6.81 9.85", "N 6.15 8.24 9.83", "N 5.75 2.41 9.83", "N 0.68 5.34 9.83", "Al 1.55 3.66 9.83", "Al -3.50 6.57 9.83", "Al -0.78 8.05 9.82", "Al 4.29 5.13 9.81"]}, "run_times": ["r²SCAN+rVV10 relaxation of the starting surface in our DFT code, with other functionals' single points (120 atoms): 340 s on 16 vCPUs (AMD EPYC).", "r²SCAN+rVV10 relaxations of a gas in our DFT code, with other functionals' single points, 3 runs (2 to 4 atoms): 56 to 1,851 s each on 8 vCPUs (AMD EPYC).", "relaxations with the treatment undone, on the learned potential PET-MAD-S (1.6): 40 s on 16 vCPUs (AMD EPYC 9755).", "HSE06 single points in our DFT code, from r²SCAN+rVV10's states (120 atoms): 634 s on 32 vCPUs (AMD EPYC 9755).", "basin hopping on the learned potentials PET-MAD-XS and PET-MAD-S (1.6), 4 runs (128 atoms): 1,665 to 2,676 s each on 16 vCPUs (AMD EPYC, Intel Xeon).", "random changes to structures, with no calculation: 12 s on 4 vCPUs (AMD EPYC).", "relaxations with a learned potential, and not DFT, 5 runs (128 atoms): 1 to 44 s each on one shared H100.", "r²SCAN+rVV10 relaxations of a coverage's candidates in our DFT code, with other functionals' single points, 2 runs (128 atoms): 404 to 2,067 s each on 16 vCPUs (AMD EPYC, Intel Xeon 6975P-C).", "r²SCAN+rVV10 relaxations of the surfaces that products leave behind, in our DFT code, with other functionals' single points (124 atoms): 949 s on 16 vCPUs (AMD EPYC 9755).", "HSE06 single points in our DFT code, from r²SCAN+rVV10's states (128 atoms): 63 s on one H100."]}